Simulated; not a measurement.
{"formula": "Y5Cu2Te", "space_group": "I4/mcm", "property": "vacancy", "of": {"defect": "Te vacancy", "charge": 0}, "method": {"name": "r²SCAN supercell, relaxed in a fixed cell", "program": "dft", "known_error": "In 25 pure metals the vacancy's energy was 0.3 eV from the measured one on average and up to 1.1 eV off; no alloy or metallic compound was checked, and of magnetic compounds only two oxides, whose O vacancies were 0.3 and 0.9 eV too high."}, "notes": ["It is in a supercell of 64 atoms that repeats every 11.3 Å.", "In the compound the chemical potential of Te is at most its element's, and wherever it is lower, the vacancy costs less by as much.", "The values leave out spin–orbit coupling."], "structure": {"cell": {"a": 7.982, "c": 12.758}, "sites": [["Y", "4c", 0, 0, 0], ["Y", "16l", 0.1532, 0.6532, 0.1384], ["Cu", "8h", 0.3662, 0.8662, 0], ["Te", "4a", 0, 0, 0.25]], "relaxed_in": "r²SCAN", "starting_structure": "a calculated one from the Alexandria database"}, "values": {"formation_energy_with_its_atom_put_in_its_element_eV": 4.4, "the_same_with_no_atom_moved_eV": 4.46, "element_as": "trigonal Te (space group P3_121)", "change_of_net_moment_muB": 0.0}, "ground_state": {"method": "r²SCAN", "program": "dft", "energy_above_hull_meV_per_atom": 13, "magnetic_order": "none"}, "notes_on_the_results": {"notes": ["Relaxing moves the nearest atoms: 10 Y by between 0.43 Å inwards and 0.05 Å outwards.", "A learned potential (PET-OMat) gave DFT its first guess, and found no other low minimum by pushing the atoms around this vacancy. From the undistorted crystal, DFT reached the same energy."]}, "run_times": {"this_property": ["The learned potential PET-OMat, relaxations of a supercell with a vacancy (63 atoms, 1 defect position): 23 s on 16 vCPUs (Intel Xeon).", "r²SCAN relaxation in a fixed cell, 3 runs (3×3×3 k-mesh): from 43 s (64 atoms, 4 steps) to 78 s (63 atoms, 7 steps) on 16 vCPUs (AMD EPYC), summing to 3.1 min.", "r²SCAN single point, 7 runs: from 14 s (16 atoms, 500 k-points) to 4.5 min (63 atoms, 5×5×5 k-mesh) on 16 vCPUs, summing to 19 min.", "r²SCAN single point (16 atoms, 108 k-points): 28 s on 4 vCPUs (Intel Xeon).", "Together these used 6.0 vCPU-hours.", "Its runs, timed or not, include those on the perfect crystal, but not any shared ones behind its element's energy."]}}